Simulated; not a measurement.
{"material": "amorphous B₄₀H₄₀C₂₀ at 1.297 g/cm³", "family": "covalent amorphous films", "design": {"base": "B", "second": "H", "second_percent": 40, "third": "C", "third_percent": 20, "fourth": null, "fourth_percent": 0, "packing": 62}, "nominal_atomic_percent": {"B": 40.0, "C": 20.0, "H": 40.0}, "method": "Learned potentials (NEPs) cooled 6 melts of about 140 atoms (starting temperature 2400 to 2900 K) at 5.8 to 25 K/ps, at the design's density. Of several coolings of each, the amorphous one of lowest energy was annealed by the learned potential PET-MAD. The amorphous ones were 6 from NEP89. r²SCAN+rVV10 then relaxed each glass's atoms at 0 K. Springs hindered gas molecules from forming while it was hot, and where there is Si they also hinder any O from bonding to C or H. The density is an input. So fast a quench leaves far more dangling bonds than a real film has, and the composition may really crystallise or unmix. VASP then calculated the cells in r²SCAN+rVV10 at one k-point, without spin. A cell counts as relaxed if no force is over 0.15 eV/Å. A learned potential proposes how the ions follow a strain or a field, and directions in which it slides are pinned. That can leave one cell's modulus a fifth too high. The moduli are Voigt's averages, an upper bound. Neighbours are counted within 0.4 Å of the sum of their covalent radii but not across four-membered rings, and their means are over the atoms other than hydrogen. The mean bond length averages each kind of bond's median, and leaves out bonds to hydrogen. The formation energy is from the elements' crystals and molecules, whose runs had their own cutoff and k-meshes, with no correction. The electrons' responses are plain r²SCAN's. The spectrum is of independent electrons on a finer mesh, with the empty bands raised by HSE06's shift. The index is at 633 nm, from ε∞ in a finite field, with that spectrum's dispersion. A defect's absorption can pull a cell's index below √ε∞.", "check_against_measurements": {"summary": "Against measurements on deposited films, at their measured densities, this method's mean error, and its root-mean-square error in a change, were: Young's modulus 15% high and 31% (9 cases, and 4 with no value); index 31% high and 76% (10 cases, and 7 with no value); dielectric constant κ 4% low and 23% (13 cases, and 1 with no value). Over amorphous materials of all sorts, they were 1% high and 2% for 50 bond lengths, and 1% high and 13% for 53 coordination numbers. The index did no better than predicting no change. No formation energy or thermal conductivity was compared.", "properties": {"Young's modulus": {"bar": "missed, with an error in a change of 31%, against a bar of 22% and 143% for predicting no change", "least_change_taken_as_resolved": "37%"}, "dielectric constant κ": {"bar": "missed, with an error in a change of 23%, against a bar of 15% and 40% for predicting no change", "least_change_taken_as_resolved": "27%"}, "mean bond length": {"bar": "missed, with an error in a change of 2.7% among films, against a bar of 2% and 22% for predicting no change", "least_change_taken_as_resolved": "4%"}, "mean coordination number": {"bar": "missed, with an error in a change of 13% (15% among films), against a bar of 10% and 69% for predicting no change", "least_change_taken_as_resolved": "17%"}}, "failed": {"refractive index": "an error in a change of 76%, against a bar of 3.5% and 18% for predicting no change"}}, "caution": "Some of these results are doubtful; see the notes after them.", "density_g_per_cm3": {"mean": 1.297, "standard_error": 0.0, "cells": 5}, "youngs_modulus_gpa": {"mean": 50.823, "standard_error": 4.104, "cells": 5}, "refractive_index": {"mean": 1.963, "standard_error": 0.073, "cells": 2}, "static_dielectric_constant": {"mean": 4.967, "standard_error": 0.323, "cells": 2}, "mean_coordination": {"mean": 4.712, "standard_error": 0.088, "cells": 5}, "mean_bond_length_angstrom": {"mean": 1.704, "standard_error": 0.003, "cells": 5}, "formation_energy_ev_per_atom": {"mean": 0.043, "standard_error": 0.009, "cells": 5}, "pressure_gpa": {"mean": -1.085, "standard_error": 0.412, "cells": 5}, "reuss_lower_bound_on_youngs_modulus_gpa": 32.154, "neighbours": {"B": {"B": {"number": 3.679, "median_distance_angstrom": 1.787}, "C": {"number": 1.021, "median_distance_angstrom": 1.584}, "H": {"number": 0.45, "median_distance_angstrom": 1.193}}, "C": {"B": {"number": 2.043, "median_distance_angstrom": 1.584}, "C": {"number": 0.614, "median_distance_angstrom": 1.511}, "H": {"number": 1.179, "median_distance_angstrom": 1.097}}, "H": {"B": {"number": 0.45, "median_distance_angstrom": 1.193}, "C": {"number": 0.589, "median_distance_angstrom": 1.097}}}, "notes_on_the_results": {"remarks": ["At this density 1 of the 6 melts ended with a large hole, or with no network that runs through the cell in all three directions, and is left out.", "Cell 1 gave no response to a field. Its ε∞ was very uneven or far too large, as a level in the gap can make it, and is left out.", "Cell 4 gave no response to a field. Its ε∞ was very uneven or far too large, as a level in the gap can make it, and is left out.", "The cells together hold free molecules, which a real film might lose: 5 CH4.", "HSE06's highest filled and lowest empty levels at Γ, which may be a defect's, lie 1.00, 1.64, 1.10, 0.36 eV apart in the cells. It puts the six levels on each side of the gap 0.63 eV further apart, on average, than r²SCAN does.", "The cells' own indices are 1.888, 2.035.", "These cells' mean spectrum absorbs at the index's wavelength (α is about 40,000 cm⁻¹), so that figure is the real part."]}, "run_times": ["melt and quenches on learned NEPs in LAMMPS, and an anneal on PET-MAD-S 1.6, 6 runs (140 atoms): 6,742 to 9,539 s each on 4 vCPUs (AMD EPYC).", "r²SCAN+rVV10 relaxation in VASP, 5 runs (140 atoms): 1,078 to 2,784 s each on 16 vCPUs (AMD EPYC, Intel Xeon).", "r²SCAN response to a field in VASP, 4 runs (140 atoms): 802 to 2,466 s each on 16 vCPUs (AMD EPYC, Intel Xeon).", "r²SCAN+rVV10 force constants in VASP, with no result: 543 s on 16 vCPUs (AMD EPYC).", "r²SCAN+rVV10 elastic constants in VASP, 5 runs (140 atoms): 840 to 2,565 s each on 16 vCPUs (AMD EPYC, Intel Xeon).", "HSE06 levels in VASP, 4 runs (140 atoms): 80 to 612 s each on 16 vCPUs (AMD EPYC).", "r²SCAN optical spectrum in VASP, 4 runs (140 atoms): 316 to 710 s each on 16 vCPUs (AMD EPYC, Intel Xeon).", "r²SCAN+rVV10 force constants in VASP, 3 runs (140 atoms): 940 to 1,123 s each on 16 vCPUs (AMD EPYC).", "a step, with no result: 8,116 s on 16 vCPUs (AMD EPYC)."]}